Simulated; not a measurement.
{"formula": "La2Y6Mg", "space_group": "Pnnm", "property": "Bader charges", "method": {"name": "r²SCAN, with Bader's analysis of the density", "program": "our DFT code", "known_error": "In our tests on over 100 crystals, our DFT code's and VASP's mean charges of an element differed by 0.01 e in the median, and by about 0.3 e at most, in perchlorates, where our DFT code's match a calculation with all the electrons."}, "notes": ["Sites are numbered by element in the order of the structure's list, and are given only where an element's atoms differ by 0.05 e or more.", "A range is over the atoms of one site, which the magnetic order or its distortion makes unlike.", "A Bader charge is not an oxidation state: in a salt it's usually smaller, and in an alloy it also counts how the atoms share the space.", "Our own script averages the atoms' charges, and gives any maximum of the density on a bond between two like atoms of a non-metal or metalloid to those atoms.", "Electrons between the atoms, as in an electride, count as an atom's unless the density has a maximum there."], "caution": "The crystal's structure or ground state is in some doubt; see the notes after the results.", "structure": {"cell": {"a": 10.126, "b": 10.468, "c": 5.594}, "sites": [["La", "4g", 0.3038, 0.2622, 0], ["Y", "4g", 0.0223, 0.672, 0], ["Y", "4g", 0.3267, 0.9394, 0], ["Y", "4g", 0.3621, 0.6094, 0], ["Mg", "2a", 0, 0, 0]], "relaxed_in": "r²SCAN", "starting_structure": "a calculated one from the Alexandria database"}, "values": {"mean_charges_e": {"La": -0.47, "Y": 0.33, "Mg": -1.06}, "charges_of_unlike_sites_e": {"Y1": {"from": 0.16, "to": 0.22}, "Y2": 0.39, "Y3": 0.42}, "mean_basin_volumes_Å3": {"La": 40.2, "Y": 30.3, "Mg": 34.2}}, "ground_state": {"method": "r²SCAN", "program": "our DFT code", "energy_above_hull_meV_per_atom": 94, "magnetic_order": "antiferromagnetic", "kind_of_order_is_decided_in_this_method": false}, "notes_on_the_results": {"notes": ["The remaining notes are on the crystal's structure and ground state.", "The magnetic order is undecided, since the lowest states are too close to rank with confidence. DFT often gives a metal weak moments that the real one lacks, so this one's may not be real.", "In its magnetic order, a distortion strains the crystal by up to 1.2% and shifts atoms by up to 0.07 Å, which is averaged out in the structure that is given."]}, "run_times": {"this_property": ["Our DFT code, r²SCAN single point with Bader charges, 2 runs (36 atoms, 80 k-points, spin-polarised): 25 to 28 min each on 32 vCPUs (Intel Xeon).", "Our DFT code, r²SCAN single point with Bader charges, with its SCF unconverged (36 atoms, 80 k-points, spin-polarised): 23 min on 16 vCPUs (Intel Xeon).", "Together these used 34 vCPU-hours."]}}